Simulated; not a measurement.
{"step": "cyclo[C(CH2)CHCHCHCH]* + O* → cyclo[C(CH)CHCHCHCH]* + OH*", "face": "Ir(100)", "about": "Part of a network of reactions for the thermal atomic layer deposition of Ir on itself. The slab was cut from the crystal at rev-vdW-DF2's lattice (a = 3.859 Å), and is 7.7 Å thick, with its lowest 60% of atoms held. In rev-vdW-DF2 its surface energy is 22% above that of the lowest face that was tried, (111). In rev-vdW-DF2's tests of this slab with Cl, CO and an adatom, a finer k-mesh than the energies' moved an energy of adsorption by up to 0.009 eV (0.5%), a wider cell (where the site was the same) by 0.02 eV (0.9%), and more held layers by 0.06 eV (3.3%), where the percentages are of those energies' mean size. This face is as it was cut. A real clean Ir(100) takes on a denser, nearly hexagonal top layer, which many adsorbates undo, and which wasn't calculated.", "method": "Plane-wave PAW DFT in our DFT code. rev-vdW-DF2 made the structures and vibrations, from starts that learned potentials proposed, and r²SCAN+rVV10, optB88-vdW and RPBE are single points on those structures. optB88-vdW is close kin to rev-vdW-DF2, so their agreement shows little, and RPBE has no dispersion, so it binds large fragments too weakly. A star marks what is adsorbed. Each fragment is alone in its cell on a clean face, where a film that grows is crowded and rough. Energies are electronic, with no zero-point energy unless they say so. The slab is Ir80, with its lowest 48 atoms held, in a cell of 1.19 nm² by 22.5 Å, with a dipole correction. Its k-mesh is 2×2 shifted for structures and 3×3 shifted for energies, which are extrapolated from a Gaussian smearing of 0.2 eV. Each energy had a search for lower electronic states. rev-vdW-DF2's also tested for a magnet, and the other methods have spin only where it found one. Wavenumbers are with the slab held still, so by the reduced mass the stretch of a bond to one of its atoms is too low, by up to about half where that atom is much the lighter. Reactants and products are each at their lowest found, and apart, from runs that aren't among those timed here. Atoms count as bonded within 1.22 times the sum of their covalent radii plus 0.1 Å, and hollows of different stacking aren't told apart.", "search": "The learned potential PET-MAD began 18 scans and 40 guesses with the bonds half made, and refined the lowest, which it also tried at 24 other places. Another learned potential climbed from 32 copies of the lowest tops. DFT tried 2 of the lowest paths, and a lower one may exist. Moves between sites and conformers are taken to be faster than the step. One calculator jumped between all these structures, which is the likely cause of any warning on its trajectory's energy.", "known_errors": ["Against 15 barriers of small molecules on Ru, Rh, Ir and NiAl, derived from measurements (three are those of functionals that match molecular beams, one of them RPBE), the mean absolute error was 0.41 eV (46% of the mean size) in rev-vdW-DF2, 0.50 (55%) in r²SCAN+rVV10, 0.35 (39%) in optB88-vdW and 0.16 (18%) in RPBE. On average rev-vdW-DF2 put the 7 from the gas 0.56 eV (77%) too low, the 5 splittings on the surface 0.29 eV (31%) too low and the 3 recombinations 0.28 eV (22%) too high. In rev-vdW-DF2, 29 differences between them of over 0.2 eV (0.87 on average) were 58% off, and 86% had the right sign. So rev-vdW-DF2 missed our pass mark (0.2 eV and 25%, with differences under 50% off and 85% right in sign). RPBE met it. Trends between faces are barely tested. No measured case had a halogen, a precursor or a large ligand, or was on Mo or a silicide.", "A random 162 steps were searched again on PET-MAD alone, about three times as hard and from another seed. In rev-vdW-DF2 its top was over 0.1 eV lower (about 14% of a typical barrier) in 24, and that much higher in 11. Only 10 of the lower ones were converged saddles that lead to the products, and those were at most 0.5 eV lower.", "As a test of the program alone, VASP made r²SCAN+rVV10 single points on the same structures for 1099 steps of smaller fragments without spin. Its barriers differed from our DFT code's by a mean 0.004 eV (0.6% of their mean size), and by at most 0.03."], "outcome": "The top is a saddle that was converged on DFT's forces, with a negative curvature along its mode. DFT relaxations from its two sides gave the structures before and after it. Those could stop at 0.05 eV/Å, so either may be a shelf and no true minimum.", "top_above_the_reactants_eV": {"rev-vdW-DF2": 1.25, "r²SCAN+rVV10": 1.3, "optB88-vdW": 1.32, "RPBE": 1.35, "range": "0.10 eV, 8% of their mean size (0.07 eV without RPBE)"}, "reaction_energy_eV": {"rev-vdW-DF2": 0.08, "r²SCAN+rVV10": 0.02, "optB88-vdW": 0.19, "RPBE": 0.17, "range": "0.17 eV, 148% of their mean size (0.17 eV without RPBE)", "signs": "too near zero to tell"}, "rates": {"about": "By transition-state theory, at kT/h over the highest in free energy of the top and the two sides, with no tunnelling, diffusion or count of equivalent paths. Where two fragments meet, a constant is per site, and is to be multiplied by both coverages. The adsorbate's atoms vibrate harmonically on a rigid slab, with imaginary modes and those under 50 cm⁻¹ raised to that, which understates the entropy of what is loosely bound.", "°C": [200, 300, 400], "forward": {"rev-vdW-DF2_zero_point_change_to_the_top_eV": -0.16, "rev-vdW-DF2_prefactor_over_the_top_at_300_°C_per_s": "3.6e+12", "log10_rate_constant_per_s": {"rev-vdW-DF2": [0.9, 2.9, 4.4], "r²SCAN+rVV10": [0.4, 2.5, 4.1], "optB88-vdW": [0.2, 2.4, 3.9], "RPBE": [-0.1, 2.1, 3.7], "range": [1.0, 0.8, 0.7], "range_without_RPBE": [0.7, 0.5, 0.5]}}, "backward": {"rev-vdW-DF2_zero_point_change_to_the_top_eV": -0.11, "rev-vdW-DF2_prefactor_over_the_top_at_300_°C_per_s": "7.7e+12", "log10_rate_constant_per_s": {"rev-vdW-DF2": [1.5, 3.5, 4.9], "r²SCAN+rVV10": [0.4, 2.6, 4.1], "optB88-vdW": [2.0, 3.9, 5.3], "RPBE": [1.4, 3.5, 4.9], "range": [1.6, 1.3, 1.2], "range_without_RPBE": [1.6, 1.3, 1.2]}}}, "in_rev-vdW-DF2": {"apart": {"cyclo[C(CH2)CHCHCHCH]*": "C to 1 Ir (×6)", "O*": "O to 2 Ir", "cyclo[C(CH)CHCHCHCH]*": "C to 2 Ir (×2); C to 1 Ir (×4)", "OH*": "O to 2 Ir"}, "along_the_path": {"before": {"eV_against_the_top_on_the_structures_mesh": -1.28, "parting_C1–H3_Å": 1.09, "forming_H3–O13_Å": 2.38, "bonded": "C to 1 Ir (×6); O to 2 Ir"}, "top": {"eV_against_the_top_on_the_structures_mesh": 0.0, "parting_C1–H3_Å": 1.56, "forming_H3–O13_Å": 1.12, "bonded": "C to 1 Ir (×6); O to 2 Ir"}, "after": {"eV_against_the_top_on_the_structures_mesh": -0.23, "parting_C1–H3_Å": 2.33, "forming_H3–O13_Å": 0.98, "bonded": "C to 1 Ir (×6); O to 2 Ir"}}, "at_the_top": {"bonds_to_the_slab_Å": {"C1–Ir(s)": [2.02], "C4–Ir(s)": [2.33], "C5–Ir(s)": [2.13], "C7–Ir(s)": [2.2], "C9–Ir(s)": [2.27], "C11–Ir(s)": [2.15], "O13–Ir(s)": [2.06, 2.07]}, "own_bonds_Å": {"C1–C4": 1.42, "C4–C5": 1.49, "C5–C7": 1.48, "C7–C9": 1.43, "C4–C11": 1.5, "C9–C11": 1.48}, "bader_charge_e": -0.77, "bader_charges_e": {"C1": -0.29, "C4": -0.05, "C5": -0.1, "C7": -0.08, "C9": -0.08, "C11": -0.1, "O13": -0.9}, "work_function_eV": {"clean": 5.81, "with_it": 4.9}, "d_band_centre_of_the_bonded_atoms_when_clean_eV": -2.02, "largest_move_of_a_slab_atom_Å": 0.16, "wavenumbers_cm-1": "903i 118 151 187 310 332 347 390 412 444 483 581 596 619 662 749 785 795 816 828 896 904 944 953 975 1037 1120 1132 1196 1214 1291 1339 1345 1390 3009 3016 3049 3094 3108", "structure_Å": "C1 0.00 0.00 2.09; H2 -0.89 0.12 2.71; H3 0.85 1.31 1.96; C4 0.85 -1.13 2.04; C5 2.34 -0.99 2.04; H6 2.76 -0.19 2.67; C7 2.87 -2.37 2.17; H8 3.85 -2.58 2.59; C9 1.78 -3.30 2.19; H10 1.85 -4.32 2.56; C11 0.49 -2.58 2.08; H12 -0.35 -2.89 2.71; O13 1.20 2.29 1.56; Ir(s) -0.14 -0.30 0.10; Ir(s) 2.68 -0.39 0.03; Ir(s) 2.70 -3.14 0.12; Ir(s) -0.10 -3.08 0.07; Ir(s) 2.66 2.37 0.10; Ir(s) -0.18 2.45 0.04"}}, "run_times": ["a search for a fragment's poses with the learned potential PET-MAD (92 atoms): 755 s on 16 vCPUs (AMD EPYC).", "a search for a step's saddles with the learned potential PET-MAD (93 atoms): 1,407 s on 16 vCPUs (AMD EPYC).", "rev-vdW-DF2 search for a saddle and its ends in our DFT code, with the learned potential PET-MAD choosing the steps (93 atoms): 1,191 s on 16 vCPUs (AMD EPYC).", "rev-vdW-DF2 relaxation of a slab in our DFT code (80 atoms): 58 s on 16 vCPUs (Intel Xeon).", "rev-vdW-DF2 single point on a slab in our DFT code, with a search for lower electronic states, 3 runs (80 to 93 atoms): 42 to 416 s each on 16 vCPUs (AMD EPYC).", "r²SCAN+rVV10 single point on a slab in our DFT code, with a search for lower electronic states, 2 runs (80 to 93 atoms): 184 to 243 s each on 16 vCPUs (AMD EPYC).", "optB88-vdW single point on a slab in our DFT code, with a search for lower electronic states, 2 runs (80 to 93 atoms): 66 to 99 s each on 16 vCPUs (AMD EPYC, Intel Xeon).", "RPBE single point on a slab in our DFT code, with a search for lower electronic states, 2 runs (80 to 93 atoms): 63 to 84 s each on 16 vCPUs (Intel Xeon).", "searches for saddles and their ends with a learned potential, and not DFT (93 atoms): 22 s on one shared H100.", "rev-vdW-DF2 force constants of an adsorbate by finite differences in our DFT code, 3 runs (93 atoms): 871 to 1,205 s each on 16 vCPUs (Intel Xeon)."]}